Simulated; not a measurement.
{"formula": "Rb2CaV2O7", "space_group": "P2_1/c", "property": "orbital make-up of the electronic states", "method": {"name": "r²SCAN, with Löwdin's projections of the states", "program": "our DFT code", "known_error": "In our tests on 61 crystals, our DFT code and VASP agreed within 0.05 eV on a centre and 1 point on a share nine times in ten, but another choice of orbitals often changes a share by 10 to 60% of itself, and typically moves a centre by 0.1 eV, or by 0.3 for an early metal's d and 0.7 for a metal's p."}, "notes": ["Our DFT code projects the states on free atoms' orbitals, made orthogonal by Löwdin's method, and our own script averages over energy, so counts and shares are approximate.", "A shell's centre is the mean energy of the middle 80% of its filled states, over all its element's atoms, and its marks are the means around their 10% and 90% points. Its count includes its share of the bonds, so a formally empty shell has one too.", "What a shell has below the lowest energy that is counted, as in the 2s bands of N, O and F, is left out, so its count can be short.", "Energies are from the valence-band top, and states are counted down to −12 eV, or −17 for Rb 4p. A shell may have gaps between its marks, so its centre is a mean and needn't be a level. Weight in a distant band can pull a mark far out, and the centre too.", "The shares of the highest filled and the lowest empty state are means over any states that are degenerate with them. Those within 0.3 eV can differ, since a flatter band nearby can outweigh that state.", "The rest of the states lies in shells that aren't named, such as most elements' outer s, or in no orbital, as between the atoms. Most metals' empty p shells aren't projected on, so their neighbours' counts and shares take in part of that weight.", "The empty d shell of Ca is projected on for the shares, and not for the counts.", "The d shell of Ca is wide enough to take in part of the neighbours' states, so its weight in the filled states can be too high.", "These states are calculated without spin–orbit coupling, which would split Rb 4p.", "The remaining notes are on the crystal's structure and ground state.", "In a chromate or an alkali metal's vanadate, the gap in r²SCAN can be too wide, as four were by 15 to 23% in our tests."], "structure": {"cell": {"a": 10.319, "b": 5.981, "c": 14.979, "beta": 116.28}, "sites": [["Rb", "4e", -0.0049, 0.2201, 0.1256], ["Rb", "4e", 0.4726, 0.2338, 0.3278], ["Ca", "4e", 0.2719, 0.2389, 0.5232], ["V", "4e", 0.1607, 0.7324, 0.1404], ["V", "4e", 0.3294, 0.7291, 0.3784], ["O", "4e", 0.0182, 0.2059, 0.4322], ["O", "4e", 0.1799, 0.6865, 0.7619], ["O", "4e", 0.2281, 0.5591, 0.598], ["O", "4e", 0.2462, 0.0114, 0.6458], ["O", "4e", 0.2942, 0.03, 0.9061], ["O", "4e", 0.3302, 0.5857, 0.9625], ["O", "4e", 0.4839, 0.7328, 0.3653]], "relaxed_in": "r²SCAN", "starting_structure": "a calculated one from the Materials Project"}, "values": {"filled_shells": {"Rb 4p": {"electrons_per_atom": 6.0, "centre_eV": -8.63, "lower_mark_eV": -8.8, "upper_mark_eV": -8.4}, "V 3d": {"electrons_per_atom": 3.0, "centre_eV": -2.73, "lower_mark_eV": -3.5, "upper_mark_eV": -1.8}, "O 2p": {"electrons_per_atom": 4.9, "centre_eV": -1.65, "lower_mark_eV": -3.2, "upper_mark_eV": -0.3}}, "shares_within_0.3_eV_of_the_valence_band_top_percent": {"O 2p": 98, "Ca 3d": 1, "the rest": 1}, "shares_within_0.3_eV_of_the_conduction_band_bottom_percent": {"V 3d": 69, "O 2p": 24, "Ca 3d": 2, "the rest": 4}, "shares_of_the_highest_filled_state_percent": {"O 2p": 99, "the rest": 1}, "shares_of_the_lowest_empty_state_percent": {"V 3d": 70, "O 2p": 21, "Ca 3d": 4, "the rest": 4}}, "ground_state": {"method": "r²SCAN", "program": "our DFT code", "energy_above_hull_meV_per_atom": 0, "magnetic_order": "none"}, "notes_on_the_results": {"notes": ["The highest energy at which Rb 4p holds most of the states is −8.27 eV, and the next band begins 4.45 eV above that."]}, "run_times": {"this_property": ["Our DFT code, r²SCAN single point with density of states, 2 runs (48 atoms, 45 k-points, 300-point k-mesh for the density of states): 4.1 to 4.2 min each on 16 vCPUs (AMD EPYC).", "Of these, the runs added for the analysis of the shells (methods run: r²SCAN) used 65 vCPU-minutes.", "Of these, the runs added for the analysis of the band edges (methods run: r²SCAN) used 67 vCPU-minutes.", "A calculation may also rest on runs that weren't added for it."]}}